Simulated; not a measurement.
{"formula": "FeP4O12", "space_group": "C2/c", "property": "a calculation that gave no result", "of": {"calculation": "the electrons' response", "settings": {"functional": "hse06"}}, "method": {"name": "the electrons' response in HSE06, for the crystal as relaxed in r²SCAN+U (U = 2.5 eV on Fe)", "program": "dft"}, "notes": ["The remaining notes are on the crystal's structure and ground state.", "In our tests on oxides, the gap in r²SCAN with a U missed measured ones by 0.5 eV on average, and was about as often too wide as too narrow.", "r²SCAN+U can choose the wrong magnetic order, or give one to a crystal that really has none."], "structure": {"cell": {"a": 8.321, "b": 11.791, "c": 9.202, "beta": 95.61}, "sites": [["Fe", "4e", 0, 0.1115, 0.25], ["P", "8f", 0.0466, 0.3399, 0.4688], ["P", "8f", 0.2422, 0.0435, 0.9975], ["O", "8f", 0.0789, 0.3109, 0.6249], ["O", "8f", 0.0876, 0.2481, 0.3648], ["O", "8f", 0.1296, 0.0054, 0.3785], ["O", "8f", 0.1348, 0.3777, 0.0789], ["O", "8f", 0.1429, 0.4497, 0.4222], ["O", "8f", 0.1727, 0.1095, 0.1138]], "relaxed_in": "r²SCAN+U (U = 2.5 eV on Fe)", "starting_structure": "a calculated one from the Alexandria database"}, "ground_state": {"method": "r²SCAN+U", "program": "dft", "energy_above_hull_meV_per_atom": 104, "magnetic_order": "antiferromagnetic"}, "notes_on_the_results": {"notes": ["It was stopped before it finished."]}, "run_times": {"this_calculation": ["HSE06 single point (68 atoms, 12 k-points, spin-polarised): 99 min on 16 vCPUs (Intel Xeon).", "HSE06 DFPT permittivity and Born charges with their ground state, unfinished (68 atoms, 12 k-points, spin-polarised): 15 h on 32 vCPUs (Intel Xeon).", "Together these used 492 vCPU-hours."]}}